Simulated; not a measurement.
{"material": "amorphous SiO₂/largely crystalline HfO₂ with an oxide layer of 75% Sc and 25% Zr", "family": "dipole layers between amorphous silica and largely crystalline hafnia", "design": {"dopant": "Sc", "codopant": "Zr", "share": 25}, "added_cations_1e14_per_cm2": {"Sc": 5.44, "Zr": 1.81}, "method": "Learned potentials made this structure. NEP89 quenched the two films, and PET-MAD relaxed them, and then, with every mass set to 25 u, melted the middle of the stack at 5000 K, held it at 3200 K for 4.5 ps, cooled it to 1400 K in 9 ps and then to 100 K, and relaxed it. r²SCAN at 500 eV (PAW, Γ point, dipole correction) then relaxed it for up to 12 steps, towards 0.12 eV/Å. Atoms tagged 0 stayed where the potentials put them, and those tagged 2 moved as one body. The undoped stacks' and crystalline oxides' values were calculated beforehand in the DFT code, with the same PAW files. A threshold shift is the vacuum step of a blank, which is the same stack with a layer of HfO₂, less this stack's.", "check_against_measurements": "This method missed its check: for six elements, differences between mean shifts were 0.32 V off, where 0.25 was allowed and predicting no change gives 0.44. That supports a large change's direction, and not its size. The other quantities are unchecked. Measured with Sc alone, in other stacks: −0.05 V for a whole film of its oxide, with fixed charge taken out (Adachi et al., ECS Transactions 11(4), 157, 2007). No measured shift was compared for Zr.", "limits": "There is no silicon channel, gate metal or fixed charge, and the layer was put at the interface by hand. The potentials have no explicit long-range electrostatics. PET-MAD's energies favour large dipoles more than r²SCAN's do, so it probably exaggerates differences between layers. The slab's free faces can set its gap. The melt's height is fixed by an assumed volume for each oxide, which the added thickness mostly repeats.", "note": "This is one small glass. Its step scatters from glass to glass by 0.6 to 1.2 V, depending on the layer, so only the mean of many is a prediction. A state's shares are as the DFT code divides it among the atoms, and another division would give other shares.", "zero_of_the_shifts": "The blank only adds HfO₂ to HfO₂, which should shift nothing, yet its vacuum step lies 0.26 ± 0.05 V from that of the stack with no layer, for an unknown cause. So the zero of these shifts is unsure by about that much, and those from the blank were mostly more negative than the measured ones. This layer's mean shift is negative from the blank and positive from the stack with no layer, so the calculation doesn't show which way it moves a threshold.", "threshold_shift_of_all_cells_V": {"mean": -0.124, "standard_error": 0.065, "cells": 127, "mean_from_the_stack_with_no_layer": 0.14}, "r2SCAN": {"vacuum_step_hafnia_less_silica_eV": -1.034, "slab_gap_eV": 3.82, "highest_filled_state_shares": {"O": 0.92, "Si": 0.01, "Hf": 0.05, "Sc": 0.02, "Zr": 0.0}, "lowest_empty_state_shares": {"O": 0.29, "Si": 0.01, "Hf": 0.06, "Sc": 0.16, "Zr": 0.48}, "threshold_shift_V": -0.551, "largest_force_left_eV_per_angstrom": 0.073, "dopants": {"Sc": {"effective_coordination_number": 4.87, "oxygen_bond_angstrom": 2.071, "share_of_its_oxygens_on_Si": 0.36, "share_of_its_oxygens_on_Hf": 0.48}, "Zr": {"effective_coordination_number": 5.21, "oxygen_bond_angstrom": 2.1, "share_of_its_oxygens_on_Si": 0.5, "share_of_its_oxygens_on_Hf": 0.2}}, "Si_O_Si_bridges": 43, "oxygens_on_one_Si": 10, "O_O_bonds": 0}, "structure_from_the_learned_potentials": {"cell_angstrom": [10.5, 10.5, 29.0], "elements": "O O Si O O O O Si O O O Si O O O Si O Si Si O O O O O O O Si O Si Si O O O Si O O Si O Si O Si O O O O Si O O Si O Si O O O O Si O O Si O O Si Si O O Si Si O Si Si O O O Hf O Hf O Hf Hf Hf Hf Hf O O O O O Hf O O O O O O O Hf O Hf O Hf O Hf O O Hf O Hf O Hf O O O Hf O O O O Hf O O O O O Hf O Hf Hf O O O Hf O Hf O O O O Hf O Hf O O O O Sc Sc O Sc Zr O O Sc O O O O O Zr Sc O Sc O O O O", "tags": "011101100111100111110100110110010101000001100110000011000111101100001101111222121222221211121211222122211122121111222122121211211211111122222121111111111111111111111", "positions_angstrom": [[8.967, 6.445, 8.409], [0.779, 1.483, 15.419], [2.537, 3.432, 12.244], [4.857, 7.012, 9.807], [9.405, 0.626, 8.295], [8.444, 5.939, 12.609], [9.118, 4.763, 10.442], [9.169, 3.607, 6.54], [5.308, 5.463, 5.582], [7.145, 10.308, 12.832], [9.048, 8.487, 12.597], [7.826, 7.381, 12.236], [5.295, 9.468, 10.874], [7.286, 8.563, 8.173], [1.901, 3.538, 7.822], [1.814, 0.587, 11.693], [8.896, 0.206, 10.981], [2.09, 4.367, 9.233], [9.866, 10.401, 9.715], [3.004, 9.194, 9.818], [4.008, 9.13, 7.662], [3.7, 4.686, 9.356], [6.119, 5.39, 8.014], [0.86, 5.498, 9.083], [3.371, 0.81, 11.365], [9.712, 0.087, 13.67], [3.455, 10.267, 8.658], [6.901, 3.972, 11.82], [3.045, 8.728, 13.109], [6.698, 5.622, 6.462], [3.082, 10.198, 5.5], [0.823, 0.388, 10.397], [2.336, 0.606, 7.834], [8.669, 10.147, 12.499], [7.866, 4.524, 6.115], [1.625, 2.001, 12.582], [9.377, 0.523, 6.668], [7.292, 7.122, 6.106], [1.704, 3.716, 6.22], [3.676, 7.601, 5.366], [1.979, 0.696, 6.239], [1.748, 9.766, 12.682], [6.584, 7.599, 13.275], [3.804, 6.419, 7.546], [4.608, 0.813, 9.18], [7.215, 2.094, 15.1], [5.846, 1.644, 11.363], [8.884, 2.026, 6.216], [8.414, 7.812, 9.084], [9.402, 3.874, 8.125], [4.685, 5.792, 8.737], [0.396, 0.261, 6.091], [1.95, 3.691, 10.722], [1.914, 4.33, 13.457], [2.661, 4.949, 5.657], [9.754, 5.168, 9.03], [0.123, 4.007, 5.858], [9.482, 3.53, 12.705], [5.78, 2.918, 12.366], [7.485, 5.369, 15.555], [7.736, 7.517, 10.58], [7.172, 8.71, 6.539], [8.48, 4.481, 11.903], [4.182, 3.406, 12.346], [8.358, 9.813, 6.17], [4.127, 9.036, 6.045], [3.829, 6.07, 5.963], [2.122, 2.226, 5.663], [4.196, 8.292, 10.542], [4.867, 0.543, 10.768], [5.762, 9.239, 5.873], [9.708, 8.809, 9.348], [6.645, 2.739, 16.444], [7.376, 3.243, 18.17], [4.009, 1.63, 19.237], [3.773, 9.447, 22.099], [0.271, 5.566, 23.579], [2.02, 1.611, 23.202], [3.776, 8.012, 17.243], [7.268, 4.203, 22.109], [5.465, 5.774, 19.394], [2.021, 6.863, 23.207], [9.011, 5.614, 21.627], [7.273, 8.011, 23.634], [9.009, 0.363, 21.616], [0.271, 8.009, 23.629], [3.676, 6.954, 19.165], [0.27, 4.2, 22.104], [7.323, 9.668, 19.928], [3.635, 9.533, 16.055], [8.931, 9.739, 17.841], [5.524, 8.333, 21.818], [3.688, 2.204, 16.288], [2.02, 5.612, 21.623], [0.36, 6.99, 19.454], [0.254, 8.512, 17.949], [7.268, 2.758, 23.631], [7.27, 9.449, 22.099], [9.017, 3.087, 21.815], [9.03, 5.913, 19.481], [9.02, 8.333, 21.815], [0.27, 9.448, 22.1], [7.265, 0.316, 23.573], [1.818, 1.78, 17.992], [7.186, 8.358, 17.951], [3.711, 9.769, 20.085], [9.016, 1.613, 23.201], [5.519, 3.087, 21.817], [2.028, 0.419, 19.537], [5.522, 5.615, 21.625], [7.09, 1.626, 19.303], [0.186, 1.726, 19.875], [0.287, 3.093, 18.424], [5.433, 9.392, 18.075], [3.772, 0.313, 23.572], [2.022, 3.084, 21.812], [0.271, 2.756, 23.624], [8.97, 0.528, 19.452], [5.518, 0.364, 21.613], [3.771, 8.008, 23.629], [7.348, 4.48, 19.915], [2.021, 8.334, 21.815], [7.26, 6.976, 19.519], [5.522, 6.862, 23.212], [5.468, 4.17, 18.145], [3.677, 3.13, 17.971], [5.519, 1.609, 23.202], [9.066, 7.125, 17.641], [3.733, 4.518, 20.0], [0.263, 0.316, 23.572], [5.461, 0.233, 19.539], [2.005, 4.376, 18.013], [2.063, 5.793, 19.495], [4.297, 9.548, 13.595], [1.737, 7.099, 17.101], [0.207, 9.69, 19.819], [7.268, 5.566, 23.589], [9.02, 6.864, 23.211], [3.768, 2.756, 23.631], [3.771, 4.2, 22.106], [2.018, 0.361, 21.619], [0.24, 4.461, 19.97], [3.771, 5.566, 23.581], [10.449, 6.861, 14.929], [6.062, 6.585, 15.359], [9.258, 5.69, 16.115], [3.457, 7.754, 11.874], [9.43, 0.545, 15.888], [1.839, 6.093, 15.262], [0.432, 4.45, 15.661], [8.821, 2.464, 15.017], [0.192, 8.696, 14.128], [6.239, 2.502, 13.861], [9.108, 4.483, 17.948], [2.095, 7.787, 14.047], [7.329, 0.486, 15.384], [2.042, 9.587, 18.021], [0.211, 3.012, 14.229], [6.175, 9.523, 14.309], [6.88, 8.33, 15.879], [2.483, 0.634, 16.297], [9.192, 1.896, 17.788], [0.18, 9.382, 15.987], [3.872, 6.546, 15.677], [5.669, 6.865, 17.553]]}, "structure_after_r2SCAN": {"cell_angstrom": [10.5, 10.5, 29.0], "elements": "O O Si O O O O Si O O O Si O O O Si O Si Si O O O O O O O Si O Si Si O O O Si O O Si O Si O Si O O O O Si O O Si O Si O O O O Si O O Si O O Si Si O O Si Si O Si Si O O O Hf O Hf O Hf Hf Hf Hf Hf O O O O O Hf O O O O O O O Hf O Hf O Hf O Hf O O Hf O Hf O Hf O O O Hf O O O O Hf O O O O O Hf O Hf Hf O O O Hf O Hf O O O O Hf O Hf O O O O Sc Sc O Sc Zr O O Sc O O O O O Zr Sc O Sc O O O O", "tags": "011101100111100111110100110110010101000001100110000011000111101100001101111222121222221211121211222122211122121111222122121211211211111122222121111111111111111111111", "positions_angstrom": [[8.967, 6.445, 8.409], [0.486, 1.48, 15.311], [2.403, 3.45, 12.217], [4.832, 7.016, 9.801], [9.405, 0.626, 8.295], [8.323, 5.93, 12.58], [9.066, 4.804, 10.419], [9.169, 3.607, 6.54], [5.308, 5.463, 5.582], [6.975, 10.344, 12.693], [8.856, 8.499, 12.527], [7.679, 7.355, 12.16], [5.213, 9.456, 10.873], [7.286, 8.563, 8.173], [1.901, 3.538, 7.822], [1.745, 0.595, 11.661], [8.79, 0.214, 10.897], [2.08, 4.369, 9.222], [9.827, 10.399, 9.7], [2.952, 9.193, 9.789], [4.008, 9.13, 7.662], [3.687, 4.688, 9.356], [6.119, 5.39, 8.014], [0.86, 5.498, 9.083], [3.302, 0.818, 11.344], [9.543, 0.114, 13.549], [3.455, 10.267, 8.658], [6.724, 4.071, 11.676], [2.865, 8.659, 13.032], [6.698, 5.622, 6.462], [3.082, 10.198, 5.5], [0.761, 0.405, 10.373], [2.336, 0.606, 7.834], [8.5, 10.164, 12.396], [7.866, 4.524, 6.115], [1.523, 2.002, 12.545], [9.377, 0.523, 6.668], [7.292, 7.122, 6.106], [1.704, 3.716, 6.22], [3.676, 7.601, 5.366], [1.979, 0.696, 6.239], [1.626, 9.766, 12.624], [6.385, 7.575, 13.105], [3.804, 6.419, 7.546], [4.608, 0.813, 9.18], [6.969, 2.084, 14.96], [5.75, 1.71, 11.274], [8.884, 2.026, 6.216], [8.414, 7.812, 9.084], [9.402, 3.874, 8.125], [4.685, 5.792, 8.737], [0.396, 0.261, 6.091], [1.863, 3.678, 10.685], [1.729, 4.339, 13.408], [2.661, 4.949, 5.657], [9.754, 5.168, 9.03], [0.123, 4.007, 5.858], [9.249, 3.446, 12.571], [5.632, 2.995, 12.237], [7.119, 5.331, 15.362], [7.665, 7.477, 10.516], [7.172, 8.71, 6.539], [8.321, 4.5, 11.815], [4.042, 3.474, 12.276], [8.358, 9.813, 6.17], [4.127, 9.036, 6.045], [3.829, 6.07, 5.963], [2.122, 2.226, 5.663], [4.125, 8.277, 10.526], [4.809, 0.538, 10.768], [5.762, 9.239, 5.873], [9.702, 8.798, 9.37], [6.284, 2.679, 16.266], [7.058, 3.264, 17.936], [3.72, 1.647, 18.924], [3.432, 9.469, 21.812], [-0.07, 5.588, 23.292], [1.679, 1.633, 22.915], [3.459, 8.049, 17.054], [6.927, 4.225, 21.822], [5.134, 5.794, 19.14], [1.68, 6.885, 22.92], [8.67, 5.635, 21.34], [6.932, 8.033, 23.346], [8.668, 0.384, 21.328], [-0.07, 8.031, 23.342], [3.369, 6.978, 18.966], [-0.071, 4.222, 21.817], [6.996, 9.673, 19.638], [3.271, 9.501, 15.806], [8.623, 9.766, 17.588], [5.182, 8.355, 21.531], [3.377, 2.243, 15.996], [1.679, 5.634, 21.336], [0.016, 7.002, 19.245], [-0.056, 8.519, 17.746], [6.927, 2.78, 23.344], [6.929, 9.471, 21.812], [8.676, 3.109, 21.528], [8.706, 5.923, 19.219], [8.679, 8.355, 21.528], [-0.072, 9.47, 21.813], [6.924, 0.338, 23.286], [1.546, 1.847, 17.757], [6.886, 8.377, 17.735], [3.387, 9.796, 19.798], [8.675, 1.634, 22.914], [5.178, 3.108, 21.53], [1.716, 0.464, 19.27], [5.181, 5.637, 21.338], [6.77, 1.644, 19.064], [-0.133, 1.753, 19.576], [-0.024, 3.123, 18.111], [5.118, 9.421, 17.789], [3.431, 0.335, 23.285], [1.681, 3.105, 21.525], [-0.07, 2.778, 23.337], [8.646, 0.564, 19.188], [5.177, 0.385, 21.326], [3.43, 8.03, 23.342], [7.011, 4.493, 19.659], [1.68, 8.355, 21.528], [6.94, 6.983, 19.278], [5.181, 6.884, 22.924], [5.153, 4.213, 17.882], [3.373, 3.168, 17.682], [5.177, 1.631, 22.915], [8.75, 7.146, 17.407], [3.376, 4.517, 19.705], [-0.079, 0.338, 23.284], [5.14, 0.258, 19.259], [1.71, 4.433, 17.668], [1.736, 5.822, 19.187], [4.142, 9.469, 13.466], [1.435, 7.101, 16.978], [-0.118, 9.711, 19.56], [6.926, 5.588, 23.302], [8.678, 6.885, 22.924], [3.426, 2.777, 23.344], [3.43, 4.222, 21.819], [1.677, 0.382, 21.332], [-0.066, 4.466, 19.666], [3.429, 5.587, 23.294], [10.2, 6.846, 14.76], [5.716, 6.565, 15.195], [8.907, 5.706, 15.866], [3.306, 7.697, 11.793], [9.147, 0.512, 15.727], [1.554, 6.027, 15.142], [0.08, 4.424, 15.507], [8.562, 2.456, 14.889], [0.002, 8.673, 13.971], [6.065, 2.546, 13.71], [8.768, 4.508, 17.682], [1.868, 7.714, 13.904], [7.078, 0.473, 15.236], [1.724, 9.636, 17.778], [-0.04, 2.977, 14.1], [6.001, 9.499, 14.147], [6.638, 8.294, 15.673], [2.204, 0.655, 16.08], [8.858, 1.921, 17.55], [-0.095, 9.359, 15.806], [3.55, 6.505, 15.538], [5.35, 6.905, 17.329]]}, "run_times": ["melt and quench of 2 cells with the learned potential PET-MAD, 64 runs (165 atoms): 1,986 to 4,777 s each on 4 vCPUs (AMD EPYC, Intel Xeon).", "r²SCAN relaxation, 128 runs (165 atoms): 116 to 967 s each on 16 vCPUs (AMD EPYC, Intel Xeon).", "HSE06 single point, 4 runs (165 atoms): 430 to 681 s each on 16 vCPUs (AMD EPYC)."]}